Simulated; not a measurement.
{"formula": "ScZnAl2", "space_group": "P4/mmm", "property": "orbital make-up of the electronic states", "method": {"name": "r²SCAN, with Löwdin's projections of the states", "program": "our DFT code", "known_error": "In our tests on 61 crystals, our DFT code and VASP agreed within 0.05 eV on a centre and 1 point on a share nine times in ten, but another choice of orbitals often changes a share by 10 to 60% of itself, and typically moves a centre by 0.1 eV, or by 0.3 for an early metal's d and 0.7 for a metal's p."}, "notes": ["Our DFT code projects the states on free atoms' orbitals, made orthogonal by Löwdin's method, and our own script averages over energy, so counts and shares are approximate.", "A shell's centre is the mean energy of the middle 80% of its filled states, over all its element's atoms, and its marks are the means around their 10% and 90% points. Its count includes its share of the bonds, so a formally empty shell has one too.", "In our tests against measurement (in arXiv:1505.05245 and arXiv:2007.11150), r²SCAN put the d states of Zn and Cd 1.6 to 3.2 eV too high.", "Energies are from the Fermi level, and states are counted down to −17 eV. A shell may have gaps between its marks, so its centre is a mean and needn't be a level. Weight in a distant band can pull a mark far out, and the centre too.", "Densities of states are of both spins, and are converged to about 5%, except beside narrow peaks and in dips. Those at the Fermi level are averaged over about 0.1 eV, so beside a steep edge they take in its tail.", "The rest of the states lies in shells that aren't named, such as most elements' outer s, or in no orbital, as between the atoms. Most metals' empty p shells aren't projected on, so their neighbours' counts and shares take in part of that weight.", "The d shell of Sc is wide enough to take in part of the neighbours' states, so its weight in the filled states and at the Fermi level can be too high."], "values": {"filled_shells": {"Sc 3d": {"electrons_per_atom": 2.3, "centre_eV": -1.8, "lower_mark_eV": -5.1, "upper_mark_eV": -0.4}, "Zn 3d": {"electrons_per_atom": 9.9, "centre_eV": -7.45, "lower_mark_eV": -7.6, "upper_mark_eV": -7.2}, "Al 3p": {"electrons_per_atom": 2.5, "centre_eV": -3.2, "lower_mark_eV": -7.3, "upper_mark_eV": -0.8}}, "states_at_the_fermi_level_per_eV_per_atom": 0.29, "mean_states_per_eV_per_atom_in_ranges_from_the_fermi_level": {"−1.5 to 0 eV": 0.49, "−0.3 to 0 eV": 0.28, "0 to 0.3 eV": 0.3, "0 to 1.5 eV": 0.3}, "shares_at_the_fermi_level_percent": {"Sc 3d": 50, "Al 3p": 33, "Zn 3d": 1, "the rest": 16}, "states_at_the_fermi_level_per_eV_per_atom_of_its_element": {"Sc 3d": 0.57, "Zn 3d": 0.012, "Al 3p": 0.19}}, "structure": {"cell": {"a": 4.07, "c": 4.049}, "sites": [["Sc", "1a", 0, 0, 0], ["Zn", "1c", 0.5, 0.5, 0], ["Al", "2e", 0, 0.5, 0.5]], "relaxed_in": "r²SCAN", "starting_structure": "a calculated one, made by putting other elements into a structure from the Materials Project or the Crystallography Open Database and relaxing it with the learned potential PET-OMat"}, "ground_state": {"method": "r²SCAN", "program": "our DFT code", "energy_above_hull_meV_per_atom": 3, "magnetic_order": "none"}, "notes_on_the_results": {"notes": ["Within 1.5 eV of the Fermi level the density of states, per eV and atom and averaged over about 0.1 eV, is highest (0.63) at −1.20 eV. Within 1.5 eV of the Fermi level it is lowest (0.23) at +1.15 eV."]}, "run_times": {"this_property": ["Our DFT code, r²SCAN single point with density of states (4 atoms, 9×9×9 k-mesh, 16×16×16 k-mesh for the density of states): 17 s on 4 vCPUs (AMD EPYC)."]}}